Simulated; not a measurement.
{"formula": "BaMgMnS3", "space_group": "Cmcm", "property": "Bader charges", "method": {"name": "r²SCAN, with Bader's analysis of the density", "program": "our DFT code", "known_error": "In our tests on over 100 crystals, our DFT code's and VASP's mean charges of an element differed by 0.01 e in the median, and by about 0.3 e at most, in perchlorates, where our DFT code's match a calculation with all the electrons."}, "notes": ["A Bader charge is not an oxidation state: in a salt it's usually smaller, and in an alloy it also counts how the atoms share the space.", "Our own script averages the atoms' charges, and gives any maximum of the density on a bond between two like atoms of a non-metal or metalloid to those atoms.", "The remaining notes are on the crystal's structure and ground state.", "r²SCAN can choose the wrong magnetic order, or give one to a crystal that really has none."], "caution": "The crystal's structure or ground state is in some doubt; see the notes after the results.", "values": {"mean_charges_e": {"Ba": 1.5, "Mg": 1.71, "Mn": 1.12, "S": -1.44}, "mean_basin_volumes_Å3": {"Ba": 26.2, "Mg": 5.9, "Mn": 12.2, "S": 30.6}}, "structure": {"cell": {"a": 4.037, "b": 13.673, "c": 9.859}, "sites": [["Ba", "4c", 0, 0.2517, 0.25], ["Mg", "4a", 0, 0, 0], ["Mn", "4c", 0, 0.5276, 0.25], ["S", "4c", 0, 0.9345, 0.25], ["S", "8f", 0, 0.3733, 0.5555]], "relaxed_in": "r²SCAN", "starting_structure": "a calculated one from the Open Quantum Materials Database"}, "ground_state": {"method": "r²SCAN", "program": "our DFT code", "energy_above_hull_meV_per_atom": 51, "magnetic_order": "antiferromagnetic"}, "notes_on_the_results": {"notes": ["The remaining notes are on the crystal's structure and ground state.", "Without a U, the gap in r²SCAN of a compound with moments on an open d shell can be several times too narrow."]}, "run_times": {"this_property": ["Our DFT code, r²SCAN single point with Bader charges (24 atoms, 72 k-points, spin-polarised): 36 s on 16 vCPUs (AMD EPYC)."]}}